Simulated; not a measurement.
{"formula": "SbCNS3F6", "space_group": "P-1", "property": "relaxed structure and formation energy", "method": {"name": "r²SCAN+rVV10", "program": "dft", "known_error": "On crystals of molecules or chains in our tests, it missed measured formation enthalpies by 0.07 eV per atom and volumes by 3% on average; but in 131 F-rich crystals, r²SCAN+rVV10, mostly without a U, made every volume smaller than the measured one, by 6% on average. Its competing phases and elements may have used any of our builds. Put on one zero, their energies agreed within 0.13 meV per atom in nine of ten, but about one magnetic run in fifty ended in another state."}, "notes": ["The values with spin–orbit coupling rest on a further run, with no atom moved and the spins started along c. All the others leave it out.", "The hull is built from a list of measured and predicted phases of these elements, in the same method. Most of those were relaxed by a learned potential and then loosely by DFT, which in a few left the potential's cell as it was.", "The cohesive energy is relative to free atoms, and not to free molecules.", "A label such as S1 counts that element's sites, in the structure's order.", "Our list of phases has no other structure of this formula, so none was compared.", "A non-collinear magnetic order, of which none was calculated, may be lower.", "Its gap is called direct or indirect in the zone of the magnetic cell, which is twice as large as the crystal's primitive cell and folds its bands.", "r²SCAN+rVV10 can choose the wrong magnetic order, or give one to a crystal that really has none."], "caution": "Some of these results are doubtful; see the notes after them.", "values": {"formation_energy_eV_per_atom": -1.393, "energy_above_hull_meV_per_atom": 87, "cohesive_energy_eV_per_atom": 3.88, "band_gap_eV": 0.8, "gap_is_direct": true, "least_direct_gap_eV": 0.8, "density_g_per_cm3": 3.24, "volume_Å3_per_atom": 15.29, "magnetic_order": "antiferromagnetic", "kind_of_order_is_decided_in_this_method": true, "net_moment_μB_per_formula_unit": 0.0, "formation_energy_with_spin_orbit_eV_per_atom": -1.389, "band_gap_with_spin_orbit_eV": 0.8, "dimensions_of_bonding": 0, "is_polar": false, "nearest_neighbours_Å": {"C–N": 1.29, "N–S": 1.59, "C–S": 1.75, "Sb–F": 1.88, "S–S": 2.03}, "neighbours": {"Sb": "6 F at 1.88 to 1.91 Å [SbF₆ octahedron, angles 87 to 93°]", "C": "1 N at 1.29 Å, 1 C at 1.45 Å (N–C–C 120°) and 1 S at 1.75 Å", "N": "1 C at 1.29 Å and 1 S at 1.59 Å (C–N–S 122°)", "S1": "1 N at 1.59 Å and 1 S at 2.10 Å (N–S–S 101°)", "S2": "1 C at 1.75 Å and 1 S at 2.03 Å (C–S–S 97°)", "S3": "2 S at 2.03 and 2.10 Å (97° apart)", "F1, F2, F3, F4, F5 and F6": "1 Sb at 1.88 to 1.91 Å"}, "lowest_mixture_of_other_formulas": [{"formula": "Sb2F7", "space_group": "P2_1/m", "share_of_atoms": 0.375, "formation_energy_eV_per_atom": -2.521, "structure_is_from": "the Materials Project"}, {"formula": "CF4", "space_group": "C2/c", "share_of_atoms": 0.26, "formation_energy_eV_per_atom": -2.036, "structure_is_from": "the Materials Project"}, {"formula": "S", "share_of_atoms": 0.25}, {"formula": "N2", "space_group": "P4_2/mnm", "share_of_atoms": 0.083, "formation_energy_eV_per_atom": -0.047, "structure_is_from": "the Materials Project"}, {"formula": "C", "share_of_atoms": 0.031}], "energy_above_that_mixture_meV_per_atom": 87}, "measured": ["Measured at 173 K: a = 5.640 Å, b = 7.911 Å, c = 9.278 Å, α = 98.55°, β = 92.43° and γ = 103.48° (Cameron et al., Inorganic Chemistry, 2010; COD 4316373). The relaxed volume is 7.5% smaller. In the measured cell, the relaxed fractional coordinates put the farthest atom 0.33 Å from its measured place.", "Measured: volume 16.53 Å³/atom (173 K, diffraction)."], "structure": {"cell": {"a": 5.178, "b": 8.153, "c": 9.207, "alpha": 98.59, "beta": 93.81, "gamma": 106.04}, "sites": [["Sb", "2i", 0.0185, 0.1506, 0.2696], ["C", "2i", 0.4921, 0.4548, 0.9251], ["N", "2i", 0.3435, 0.4841, 0.82], ["S", "2i", 0.3274, 0.3931, 0.6526], ["S", "2i", 0.3184, 0.6928, 0.1028], ["S", "2i", 0.4123, 0.7609, 0.3256], ["F", "2i", 0.0258, 0.9169, 0.2192], ["F", "2i", 0.0303, 0.3867, 0.3293], ["F", "2i", 0.1467, 0.9023, 0.5597], ["F", "2i", 0.1854, 0.2091, 0.1009], ["F", "2i", 0.3228, 0.9036, 0.8404], ["F", "2i", 0.3628, 0.2071, 0.3845]], "relaxed_in": "r²SCAN+rVV10", "before_relaxation": {"source": "a measured one from the Crystallography Open Database", "space_group": "P-1", "cell": {"a": 5.64, "b": 7.911, "c": 9.278, "alpha": 98.55, "beta": 92.43, "gamma": 103.48}, "sites": [["Sb", "2i", 0.0349, 0.1637, 0.2704], ["C", "2i", 0.4844, 0.4514, 0.9249], ["N", "2i", 0.341, 0.4858, 0.8285], ["S", "2i", 0.3166, 0.3889, 0.6613], ["S", "2i", 0.3442, 0.7054, 0.1115], ["S", "2i", 0.4432, 0.7727, 0.3281], ["F", "2i", 0.0399, 0.9251, 0.2238], ["F", "2i", 0.0461, 0.405, 0.3229], ["F", "2i", 0.1295, 0.8805, 0.5633], ["F", "2i", 0.1994, 0.214, 0.1049], ["F", "2i", 0.2677, 0.8786, 0.8379], ["F", "2i", 0.3392, 0.2052, 0.3829]]}}, "notes_on_the_results": {"notes": ["DFT reaches this structure both by itself and after a learned potential has taken the relaxation's first steps. No distortion of lower symmetry was looked for, except any that an order of spins or orbitals brings, so the crystal may be unstable against one.", "Its volume ends 8% smaller and its cell's a ends 8% shorter than in the measured structure from which it began. The calculation leaves out thermal and zero-point expansion.", "The strongest bonds, judged by their lengths, form separate C₂N₂S₆ and SbF₆ groups, and the shortest contact between those is S–F at 2.74 Å.", "The formation energy is relative to rhombohedral Sb, graphite, N₂ molecules, orthorhombic S₈ and F₂ molecules.", "Where a spin is spread over several atoms, as here, the gap in r²SCAN+rVV10 was typically about half of HSE06's in our tests."]}, "run_times": {"relaxation_and_ground_state": ["The learned potential PET-MAD, first guess at the structure, which DFT may not use (24 atoms): 18 s on 4 vCPUs (AMD EPYC).", "r²SCAN+rVV10 single point, 39 runs: from 7 s (24 atoms, 36 k-points, light settings) to 39 s (48 atoms, 36 k-points, spin-polarised, light settings) on 16 vCPUs, summing to 10 min.", "r²SCAN+rVV10 relaxation, 7 runs (spin-polarised): from 15 s (24 atoms, 24 k-points, 7 steps) to 1.9 min (48 atoms, 60 k-points, 8 steps) on 16 vCPUs (AMD EPYC), summing to 6.1 min.", "r²SCAN+rVV10 single point with band energies, 3 runs (48 atoms, spin-polarised): from 28 s (3×3×3 k-mesh, bands at 15 k-points) to 5.6 min (60 k-points, bands at 69 k-points) on 16 vCPUs, summing to 8.2 min.", "r²SCAN+rVV10+SOC single point with band energies (48 atoms, 3×3×3 k-mesh, bands at 15 k-points): 1.9 min on 16 vCPUs (AMD EPYC).", "Together these used 7.0 vCPU-hours."]}}